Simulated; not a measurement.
{"formula": "Mg5Ga4", "space_group": "C2/m", "property": "electric field gradients and quadrupole couplings", "method": {"name": "r²SCAN", "program": "dft", "known_error": "In our tests on 74 crystals, 83 quadrupole couplings of various elements lay typically 10% from the measured ones, and within 25% four times in five, though small ones can be far off."}, "notes": ["The gradients are for atoms at rest. Vzz is the tensor's principal value of largest size. A coupling is the size of eQVzz/h, for the isotope's tabulated quadrupole moment Q (Stone, IAEA, INDC(NDS)-0833, 2021). A site's number counts its element's sites in the structure's order."], "caution": "Some of these results are doubtful; see the notes after them.", "structure": {"cell": {"a": 9.75, "b": 4.259, "c": 9.406, "beta": 112.87}, "sites": [["Mg", "2a", 0, 0, 0], ["Mg", "4i", 0.0983, 0, 0.3907], ["Mg", "4i", 0.2459, 0, 0.8348], ["Ga", "4i", 0.3764, 0, 0.3854], ["Ga", "4i", 0.4517, 0, 0.156]], "relaxed_in": "r²SCAN", "starting_structure": "a calculated one from the Alexandria database"}, "values": {"sites": {"Mg1": {"Vzz_1e21_V_per_m2": 2.1, "asymmetry": 0.13, "isotope": "25Mg", "quadrupole_coupling_size_MHz": 10.1, "highest_NQR_line_MHz": 3.02}, "Mg2": {"Vzz_1e21_V_per_m2": -0.69, "asymmetry": 0.09, "isotope": "25Mg", "quadrupole_coupling_size_MHz": 3.34, "highest_NQR_line_MHz": 1.0}, "Mg3": {"Vzz_1e21_V_per_m2": -0.67, "asymmetry": 0.06, "isotope": "25Mg", "quadrupole_coupling_size_MHz": 3.21, "highest_NQR_line_MHz": 0.963}, "Ga1": {"Vzz_1e21_V_per_m2": 2.28, "asymmetry": 0.81, "Vzz_axis": "along b", "isotope": "69Ga", "quadrupole_coupling_size_MHz": 9.44, "highest_NQR_line_MHz": 5.21}, "Ga2": {"Vzz_1e21_V_per_m2": 2.79, "asymmetry": 0.47, "Vzz_axis": "at 87° to its shortest bond (to Ga)", "isotope": "69Ga", "quadrupole_coupling_size_MHz": 11.5, "highest_NQR_line_MHz": 5.97}}}, "ground_state": {"method": "r²SCAN", "program": "dft", "energy_above_hull_meV_per_atom": 35, "magnetic_order": "none"}, "notes_on_the_results": {"notes": ["By Löwdin's projections, Ga1's p orbital along the axis of Vzz holds 1.11 electrons, and the two across it 0.98 each on average; Ga2's p orbital along the axis of Vzz holds 1.12 electrons, and the two across it 1.07 each on average. These counts move charge from anions to cations, so they compare only between sites with like neighbours, and to about 0.03 electron. In our tests an imbalance of under 0.2 electron followed the gradient poorly.", "At Mg1, Mg2 and Mg3, a coarser mesh of k-points may change the gradient by up to a quarter, or by 0.04 × 10²¹ V/m² where it is small.", "Where the asymmetry is near 1, Vzz's sign and axis say little."]}, "run_times": {"this_property": ["r²SCAN single point with electric field gradients, 2 runs (9 atoms): 14 s (1,024 k-points) and 31 s (2,304 k-points) on 16 vCPUs (AMD EPYC).", "r²SCAN single point (9 atoms, 540 k-points): 12 s on 16 vCPUs (AMD EPYC).", "Together these used 15 vCPU-minutes."]}}